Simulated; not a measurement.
{"formula": "CsScCl3", "space_group": "P6_3/mmc", "property": "surface energy and work function", "of": {"face": "(2 1 -3 0)", "termination": "half a plane of Cl, with Cl (out of CsCl) at 0.40 Å, Cs (out of CsCl) at 1.19 Å, half a plane of Cl at 1.60 Å and 2 Sc at 2.00 Å beneath it as cut"}, "method": {"name": "r²SCAN+rVV10 on a slab", "program": "dft", "known_error": "In our r²SCAN tests on four faces of Fe and Ni, work functions were 0.25 to 1.0 eV too low, and Fe's mean surface energy matched measurement; other magnets' are untested."}, "notes": ["The slab was started in the crystal's magnetic order, and no other was tried at the face.", "The surface stress is rough: in our test on one face of a metal, it went from 0.8 to 1.9 N/m with the mesh and the thickness.", "The cut isn't flat, but goes round some atoms.", "The cut breaks 20.9 Cs–Cl (3.65 to 3.68 Å) bonds per nm², for the two new faces together.", "The slab is bare and stoichiometric. A learned potential (PET-OMat) chose its cut and starting positions, from which r²SCAN+rVV10 relaxed it. A reconstruction may have been missed, and no other thickness was tried.", "The remaining notes are on the crystal's structure and ground state.", "Without a U, r²SCAN+rVV10 can turn an insulating oxide or halide with moments into a metal.", "r²SCAN+rVV10 can give a metal moments that are too large, or that the real one lacks, and can choose the wrong order."], "caution": "Some of these results are doubtful; see the notes after them.", "structure": {"cell": {"a": 7.368, "c": 5.904}, "sites": [["Cs", "2c", "1/3", "2/3", 0.25], ["Sc", "2a", 0, 0, 0], ["Cl", "6h", 0.8345, 0.669, 0.25]], "relaxed_in": "r²SCAN+rVV10", "starting_structure": "a measured one from the Crystallography Open Database", "slab": {"atoms": 50, "thickness_A": 12.1, "surface_cell": {"a": 5.9, "b": 19.49, "gamma": 90.0}}}, "values": {"surface_energy_J_per_m2": 0.25, "work_function_eV": 1.95, "tensile_surface_stress_averaged_over_directions_N_per_m": -0.1, "outer_atoms_move_out_from_slab_middle_A": {"Cl": -0.04}}, "ground_state": {"method": "r²SCAN+rVV10", "program": "dft", "energy_above_hull_meV_per_atom": 4, "magnetic_order": "ferromagnetic", "kind_of_order_is_decided_in_this_method": false}, "notes_on_the_results": {"notes": ["The atoms of so soft a crystal can stay where the learned potential left them, with forces under the limit, so the outer atoms' moves are unsure."]}, "run_times": {"this_property": ["The learned potential PET-OMat, first guess at the structure, which DFT may not use (10 atoms): 7 s on 4 vCPUs (AMD EPYC).", "The learned potential PET-OMat, screening and relaxations of candidate slabs, 3 runs (at most 96 atoms): from 58 s (1 face) to 3.2 min (12 faces) on 16 vCPUs (AMD EPYC), summing to 5.2 min.", "r²SCAN+rVV10 relaxation in a fixed cell, 3 runs (spin-polarised, cell with vacuum): from 32 s (20 atoms, 35 k-points, 4 steps) to 2.6 min (50 atoms, 14 k-points, 5 steps) on 16 vCPUs (AMD EPYC), summing to 4.2 min.", "r²SCAN+rVV10 single point, 11 runs: from 21 s (10 atoms, 880 k-points) to 2.1 min (50 atoms, 30 k-points, spin-polarised, cell with vacuum) on 16 vCPUs (AMD EPYC), summing to 9.3 min.", "Together these used 5.0 vCPU-hours.", "These runs were for 3 cuts of its faces together."]}}